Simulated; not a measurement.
{"material": "amorphous Si₅₁Ge₂₅Sr₂₄ oxide", "family": "silicate glasses and oxynitrides", "design": {"base": "Si", "second": "Sr", "second_percent": 24, "third": "Ge", "third_percent": 25, "fourth": null, "fourth_percent": 0, "nitrogen": 0}, "nominal_atomic_percent": {"Ge": 9.06, "O": 63.77, "Si": 18.48, "Sr": 8.7}, "method": "One cell of this glass, which learned potentials quenched from the melt and DFT then relaxed. One cell's values scatter about the glass's. Springs kept the hot anions from pairing. So fast a quench leaves more disorder than a real glass has, and the composition may really crystallise or unmix. VASP then calculated the cells in r²SCAN+rVV10 at one k-point, without spin. A cell counts as relaxed if no force is over 0.15 eV/Å. A learned potential proposes how the ions follow a strain or a field, and directions in which it slides are pinned. That can leave one cell's modulus a fifth too high. The moduli are Voigt's averages, an upper bound. Neighbours are counted within 1.32 times the cation's usual distance to its three nearest anions, and their means are over the cations. The mean bond length averages each kind of bond's median. The formation energy is from the elements' crystals and molecules, whose runs had their own cutoff and k-meshes, with no correction. The electrons' responses are plain r²SCAN's. The spectrum is of independent electrons on a finer mesh, with the empty bands raised by HSE06's shift. Tauc's line is fitted where α is 30,000 to 200,000 per cm, and no gap is given where it ends well below the cells' lowest transitions. The index is at 633 nm, from ε∞ in a finite field, with that spectrum's dispersion.", "check_against_measurements": {"summary": "Against measurements on dense films and bulk glasses of oxides and oxynitrides, this method's mean error, and its root-mean-square error in a change, were: density 1% low and 5% (45 cases); Young's modulus 18% low and 21% (29 cases); index 1% high and 3% (34 cases); dielectric constant κ 3% low and 37% (76 cases); Tauc gap 13% low and 23% (31 cases, and 1 with no value). Over amorphous materials of all sorts, they were 1% high and 2% for 50 bond lengths, and 1% high and 13% for 53 coordination numbers. No formation energy or thermal conductivity was compared.", "properties": {"density": {"bar": "met", "least_change_taken_as_resolved": "12%"}, "Young's modulus": {"bar": "missed, with an error in a change of 21% (23% among films), against a bar of 11% and 64% for predicting no change", "least_change_taken_as_resolved": "26%"}, "refractive index": {"bar": "missed, with an error in a change of 4.1% among films, against a bar of 3.5% and 19% for predicting no change", "least_change_taken_as_resolved": "7%"}, "dielectric constant κ": {"bar": "missed, with an error in a change of 37% (45% among films), against a bar of 15% and 90% for predicting no change", "least_change_taken_as_resolved": "45%"}, "Tauc gap": {"bar": "missed, with an error in a change of 23%, against a bar of 9% and 39% for predicting no change", "least_change_taken_as_resolved": "26%"}, "mean bond length": {"bar": "missed, with an error in a change of 2.7% among films, against a bar of 2% and 22% for predicting no change", "least_change_taken_as_resolved": "4%"}, "mean coordination number": {"bar": "missed, with an error in a change of 13% (15% among films), against a bar of 10% and 69% for predicting no change", "least_change_taken_as_resolved": "17%"}}}, "atoms_in_the_cell": {"Ge": 9, "O": 62, "Si": 18, "Sr": 8}, "density_g_per_cm3": 3.416, "youngs_modulus_gpa": 56.902, "mean_coordination": 4.743, "mean_bond_length_angstrom": 1.971, "formation_energy_ev_per_atom": -2.719, "static_dielectric_constant": 7.118, "refractive_index": 1.62, "tauc_gap_ev": 5.18, "bulk_modulus_gpa": 39.42, "shear_modulus_gpa": 22.591, "electronic_dielectric_constant": 2.582, "hse06_gap_between_levels_at_gamma_ev": 5.095, "failures": [], "structure_from_the_learned_potential": {"cubic_cell_side_angstrom": 11.204, "positions_angstrom": {"Ge": [[4.098, 0.429, 10.405], [6.926, 11.057, 10.419], [6.82, 6.532, 9.038], [11.09, 9.075, 2.508], [3.448, 1.578, 2.281], [9.699, 1.761, 5.5], [0.449, 0.742, 3.399], [1.602, 8.93, 8.059], [2.04, 6.951, 3.866]], "O": [[1.163, 4.578, 1.821], [6.461, 7.892, 10.232], [1.418, 10.488, 7.342], [7.071, 5.195, 1.619], [0.53, 0.607, 5.252], [3.804, 9.843, 3.209], [6.241, 5.234, 10.352], [7.744, 3.232, 0.195], [5.685, 3.566, 5.426], [3.096, 11.094, 5.399], [3.209, 8.29, 7.839], [5.718, 1.102, 10.018], [4.71, 8.258, 1.164], [7.975, 2.404, 5.638], [5.223, 6.583, 8.145], [6.265, 9.981, 0.382], [9.747, 9.283, 9.861], [1.608, 3.475, 8.745], [7.837, 9.005, 5.295], [7.549, 5.248, 7.989], [7.446, 10.308, 8.961], [0.989, 10.265, 3.15], [9.327, 9.834, 7.352], [1.468, 2.261, 0.402], [3.553, 3.241, 1.682], [0.218, 0.065, 10.571], [6.071, 8.534, 3.325], [8.453, 2.363, 8.998], [1.251, 9.052, 9.744], [10.229, 2.423, 10.902], [3.651, 7.232, 3.149], [0.043, 8.863, 0.736], [0.67, 7.437, 2.805], [10.825, 0.806, 1.732], [8.811, 5.585, 10.641], [10.418, 8.829, 5.284], [4.273, 9.926, 10.062], [7.356, 2.913, 3.093], [10.235, 1.907, 3.786], [9.546, 4.667, 2.42], [7.7, 4.879, 4.322], [2.163, 1.768, 6.918], [0.348, 7.849, 7.504], [2.793, 5.846, 8.578], [4.005, 7.476, 10.309], [5.783, 7.465, 5.666], [4.608, 1.067, 3.509], [8.253, 0.719, 0.002], [9.087, 0.085, 5.203], [10.491, 2.958, 6.409], [5.562, 10.281, 5.135], [9.453, 9.442, 2.758], [10.607, 6.214, 5.662], [3.658, 0.517, 0.904], [1.909, 1.721, 3.136], [4.088, 3.329, 7.867], [0.446, 5.496, 9.857], [2.72, 4.541, 10.889], [1.637, 7.895, 5.291], [3.034, 1.277, 9.344], [8.095, 7.741, 8.299], [2.269, 5.363, 4.461]], "Si": [[2.811, 2.469, 8.22], [9.2, 9.778, 5.755], [4.274, 10.897, 4.358], [8.633, 9.224, 8.68], [1.855, 4.895, 9.511], [3.823, 7.103, 8.77], [8.656, 2.191, 10.547], [7.054, 3.349, 4.692], [5.189, 8.742, 10.855], [2.095, 3.663, 0.956], [8.031, 4.44, 2.74], [6.25, 8.783, 4.948], [0.134, 7.613, 5.909], [11.184, 9.657, 10.531], [7.555, 4.849, 0.039], [4.57, 8.523, 2.72], [0.112, 1.378, 0.307], [1.803, 0.372, 6.226]], "Sr": [[0.131, 4.251, 4.161], [8.132, 6.56, 6.038], [4.562, 5.745, 0.913], [10.748, 6.144, 0.781], [4.189, 5.325, 6.094], [6.419, 2.977, 7.892], [10.001, 4.303, 8.461], [8.37, 0.308, 2.566]]}}, "structure_relaxed_by_dft": {"cubic_cell_side_angstrom": 11.151, "positions_angstrom": {"Ge": [[4.114, 0.456, 10.352], [6.932, 11.009, 10.356], [6.832, 6.466, 9.018], [11.013, 9.004, 2.538], [3.458, 1.597, 2.293], [9.658, 1.729, 5.458], [0.442, 0.739, 3.384], [1.617, 8.898, 8.03], [2.033, 6.887, 3.853]], "O": [[1.136, 4.587, 1.795], [6.473, 7.825, 10.229], [1.374, 10.466, 7.348], [6.978, 5.15, 1.604], [0.484, 0.644, 5.255], [3.754, 9.822, 3.222], [6.136, 5.146, 10.277], [7.748, 3.225, 0.182], [5.612, 3.496, 5.377], [3.043, 11.064, 5.398], [3.234, 8.292, 7.774], [5.736, 1.124, 9.954], [4.673, 8.267, 1.158], [7.92, 2.345, 5.592], [5.241, 6.579, 8.097], [6.284, 9.944, 0.393], [9.724, 9.221, 9.835], [1.583, 3.493, 8.709], [7.773, 8.947, 5.328], [7.517, 5.184, 7.926], [7.424, 10.237, 8.897], [0.949, 10.19, 3.218], [9.336, 9.803, 7.326], [1.509, 2.244, 0.412], [3.548, 3.269, 1.697], [0.242, 0.074, 10.475], [6.037, 8.554, 3.317], [8.471, 2.359, 8.922], [1.292, 8.988, 9.726], [10.227, 2.445, 10.863], [3.63, 7.202, 3.122], [0.067, 8.847, 0.766], [0.633, 7.357, 2.819], [10.81, 0.754, 1.699], [8.648, 5.653, 10.534], [10.35, 8.721, 5.258], [4.305, 9.903, 9.993], [7.284, 2.846, 3.041], [10.158, 1.886, 3.729], [9.469, 4.624, 2.36], [7.639, 4.804, 4.284], [2.142, 1.8, 6.897], [0.356, 7.809, 7.502], [2.775, 5.863, 8.521], [4.006, 7.463, 10.252], [5.717, 7.385, 5.599], [4.614, 1.082, 3.534], [8.273, 0.719, 11.13], [9.042, 0.05, 5.147], [10.421, 2.976, 6.335], [5.5, 10.231, 5.179], [9.358, 9.325, 2.767], [10.567, 6.124, 5.695], [3.722, 0.541, 0.918], [1.914, 1.708, 3.144], [4.077, 3.352, 7.857], [0.416, 5.521, 9.801], [2.705, 4.552, 10.83], [1.642, 7.823, 5.292], [3.019, 1.291, 9.311], [8.089, 7.684, 8.246], [2.261, 5.293, 4.44]], "Si": [[2.795, 2.494, 8.2], [9.158, 9.705, 5.733], [4.234, 10.865, 4.377], [8.629, 9.163, 8.636], [1.833, 4.921, 9.462], [3.839, 7.097, 8.707], [8.668, 2.194, 10.474], [6.984, 3.275, 4.649], [5.195, 8.709, 10.802], [2.091, 3.671, 0.951], [7.958, 4.376, 2.697], [6.192, 8.742, 4.953], [0.14, 7.535, 5.914], [0.014, 9.609, 10.493], [7.457, 4.822, 0.02], [4.534, 8.514, 2.713], [0.149, 1.37, 0.29], [1.76, 0.402, 6.23]], "Sr": [[0.103, 4.229, 4.11], [8.072, 6.501, 5.973], [4.516, 5.751, 0.918], [10.631, 6.142, 0.751], [4.168, 5.281, 6.08], [6.398, 2.916, 7.841], [9.957, 4.339, 8.333], [8.309, 0.268, 2.52]]}}, "run_times": ["melt and quench on the learned potential PET-MAD-S 1.6 (with VASP's single points, to correct its pressure), 6 runs (97 to 102 atoms): 9,012 to 10,513 s each on 4 vCPUs (AMD EPYC).", "r²SCAN+rVV10 relaxation in VASP, 6 runs (97 to 102 atoms): 497 to 3,884 s each on 16 vCPUs (AMD EPYC, Intel Xeon).", "r²SCAN response to a field in VASP, 4 runs (97 to 102 atoms): 1,805 to 3,450 s each on 16 vCPUs (AMD EPYC).", "r²SCAN+rVV10 force constants in VASP, 4 runs (97 to 102 atoms): 1,348 to 2,225 s each on 16 vCPUs (AMD EPYC, Intel Xeon).", "r²SCAN+rVV10 elastic constants in VASP, 6 runs (97 to 102 atoms): 1,607 to 2,776 s each on 16 vCPUs (AMD EPYC, Intel Xeon).", "HSE06 levels in VASP, 4 runs (97 to 102 atoms): 218 to 269 s each on 16 vCPUs (AMD EPYC, Intel Xeon).", "r²SCAN optical spectrum in VASP, 4 runs (97 to 102 atoms): 637 to 1,315 s each on 16 vCPUs (AMD EPYC)."]}